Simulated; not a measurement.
{"material": "amorphous Al₃O₃N", "defect": "interstitial Cu", "method": "These results are calculated by density functional theory, in the hybrid HSE06 unless a key names another functional. The film is modelled by 6 periodic cells, with no surface, which were chosen from 12 for a low energy and a wide gap. First the learned potential PET-MAD-S 1.6 quenched them from the melt at about 60 K/ps, with springs to keep hot anions from pairing. r²SCAN then aged each by keeping whichever of over 100 local disturbances lowered it, and r²SCAN+rVV10 relaxed it to zero stress. Plain r²SCAN then relaxed its atoms once more. Each site is a random hollow of a cell. The film only relaxes about the defect, and isn't melted or annealed with it, so an impurity that was there during growth may be bonded otherwise. The search can move the defect by a bond or more, and to another place at each charge. Our plane-wave PAW DFT code relaxed each charge at fixed volume and spin, first in r²SCAN (500 eV) from distorted starts and from the neighbouring charges' structures, and then in HSE06 (450 eV) from the best of those, at the k-point (¼, ¼, ¼), with Γ too for the band edges. Spin–orbit coupling and zero-point motion are left out. Charged cells have Kumagai and Oba's correction, and vertical levels that of Gake et al., both in our own code, with the film's dielectric constants from perturbation theory in r²SCAN, at Γ in one to three of its cells.", "known_error": "In our tests, mostly on vacancies, H and main-group guests in oxides and nitrides, a site's thermodynamic level in HSE06 moved by 0.05 eV in VASP at the same structures (root mean square), by 0.2 in a cell four times as large, and by 0.2 with 60% more starts, which moved a mean of six sites by 0.1. Most hardly moved, and a few by 1 eV or more. Those starts moved HSE06's vertical levels by 0.4 eV, and formation energies in both HSE06 and r²SCAN by 0.2, apart from two sites in Si₃N₄. Where we compared them, HSE06's gaps of such cells lay from about 1.5 eV under measured ones (SiO₂ and AlN) to about 1 over (Nb₂O₅), so whether a level near an edge is in a real film's gap isn't settled.", "check_against_measurements": "We found no measured level of an identified defect in an amorphous nitride. In HSE06, eleven vertical levels in amorphous oxides were 0.9 eV from measured absorption, photoemission and detrapping energies (root mean square), which misses our bar of 0.6, though an absorption also has the attraction that these leave out. The error in a change was 1.2 eV, against 2.1 for predicting none. HSE06's thermodynamic levels in two silicate glasses failed against redox potentials in melts: under 80% of pairs were in order, and changes were worse than predicting none. A melt compensates each charge and these cells don't, and the errors follow the defect's charge, by about 1 eV for each unit.", "definitions": "A level is the Fermi level at which two relaxed charges are equal in energy, whatever barrier lies between them. A vertical level keeps the atoms of its first charge, and has no attraction between electron and hole. Each method's edges are its own highest filled and lowest empty levels of the same cell with nothing added. They can be tail states, and they and the film's own traps can lie on the miscoordinated atoms that a fast quench leaves. U is the level at which a charge gains an electron less that at which it loses one. It is given only at sites where every carrier is on or beside the defect, and the spin on the Cu changes in both steps with no bond between anions made or broken, so its mean needn't be the difference of the mean levels. A carrier counts as spread if under about half of it lies in a sphere of 15 atoms' volume. So small a cell can't hold a shallow, hydrogen-like state. A state with no unpaired electron is spin-restricted. Each method has its own state of each charge, which is the lowest that it found, except that one with a spread carrier has to be 0.7 eV lower to count, and one with a carrier trapped elsewhere 0.5 eV. Charges that weren't tried can be lower, as the film itself can trap further carriers. A bond is any contact within 0.45 Å of the covalent radii's sum that no third atom bridges at over 80°. Formation energies have the Fermi level at the method's own valence edge, and exchange atoms with fcc Cu. They leave out what the glass itself gained, where undoing the defect shows a gain. If the Cu held all the change, its formal valence would be the charge. An atom's spin or share is that in its Voronoi cell.", "charges_tried": ["+3", "+2", "+1", "0", "−1"], "site": "2 of 6", "place_angstrom": [0.26, 7.36, 5.16], "the_host_cells_atoms_by_number_of_bonds_in_r2scan": {"Al": {"4": 33, "5": 14, "6": 1}, "N": {"4": 16}, "O": {"2": 1, "3": 46, "4": 1}}, "structure_before_relaxing_made_from_the_r2scan_host": {"lattice_angstrom": [[10.83, -0.021, -0.147], [-0.018, 10.621, 0.015], [-0.146, 0.015, 10.441]], "positions_angstrom": {"Al1": [10.69, 5.09, 6.1], "Al2": [5.33, 10.4, 3.78], "Al3": [3.83, 0.73, 1.38], "Al4": [0.95, 2.64, 6.53], "Al5": [10.08, 8.61, 6.7], "Al6": [8.13, 3.46, 7.27], "Al7": [7.91, 5.09, 4.01], "Al8": [6.47, 2.72, 2.48], "Al9": [2.58, 6.71, 5.22], "Al10": [0.28, -0.1, 8.35], "Al11": [0.52, 5.83, 0.44], "Al12": [1.4, 1.16, 0.45], "Al13": [2.4, 9.8, 6.02], "Al14": [5.52, 9.74, 6.76], "Al15": [6.26, 5.84, 8.37], "Al16": [10.57, 10.01, 4.4], "Al17": [7.61, 9.39, 5.25], "Al18": [5.13, 4.28, 5.08], "Al19": [6.81, 8.02, 2.64], "Al20": [9.78, 3.62, 1.84], "Al21": [5.9, 6.08, 0.78], "Al22": [2.0, 3.89, 9.03], "Al23": [5.61, 6.8, 5.37], "Al24": [7.56, 3.8, 10.16], "Al25": [9.07, 10.27, 0.11], "Al26": [6.55, 1.73, 5.51], "Al27": [9.34, 2.59, 4.32], "Al28": [3.84, 0.28, 8.81], "Al29": [3.45, 6.28, -0.08], "Al30": [4.07, 6.45, 3.14], "Al31": [4.03, 7.61, 7.81], "Al32": [8.48, 0.0, 2.88], "Al33": [1.47, 7.63, 7.89], "Al34": [8.14, 0.36, 7.85], "Al35": [9.42, 7.2, 4.07], "Al36": [9.36, 6.21, 8.26], "Al37": [2.45, 9.14, 3.05], "Al38": [1.61, 2.55, 3.37], "Al39": [6.6, 0.96, -0.03], "Al40": [2.16, 9.0, 0.1], "Al41": [8.26, 7.08, 0.03], "Al42": [3.68, 1.49, 5.9], "Al43": [1.11, 5.94, 3.24], "Al44": [5.14, 3.01, 8.13], "Al45": [5.31, 8.86, -0.07], "Al46": [10.78, 8.47, 1.59], "Al47": [10.2, 2.21, 9.25], "Al48": [3.98, 3.88, 2.24], "N49": [4.31, 5.56, 1.53], "N50": [4.08, 5.74, 4.91], "N51": [10.48, 0.5, 9.99], "N52": [4.77, 9.23, 8.45], "N53": [2.74, 0.24, 10.27], "N54": [6.61, 7.81, 0.82], "N55": [2.71, 8.03, 6.5], "N56": [2.49, 7.31, 3.38], "N57": [9.31, 8.7, 5.09], "N58": [7.06, 0.17, 6.4], "N59": [6.74, 4.03, 8.42], "N60": [4.36, 10.44, 5.41], "N61": [8.26, 3.55, 3.0], "N62": [5.06, 2.73, 6.18], "N63": [-0.16, 6.99, 7.38], "N64": [7.04, 9.61, 3.5], "O65": [1.22, 4.16, 7.43], "O66": [0.57, 9.86, 6.54], "O67": [10.7, 7.27, 2.91], "O68": [7.95, 6.73, 3.15], "O69": [5.43, 3.91, 3.37], "O70": [5.04, 6.16, 9.61], "O71": [2.9, 0.61, 7.28], "O72": [1.05, 7.47, 0.61], "O73": [1.55, 9.93, 4.37], "O74": [9.31, 0.78, 4.34], "O75": [8.66, 2.04, 8.21], "O76": [3.65, 3.57, 8.73], "O77": [5.44, 7.45, 3.58], "O78": [5.31, 1.39, 8.89], "O79": [1.87, 5.15, 10.28], "O80": [1.11, 5.73, 5.05], "O81": [7.54, -0.07, 9.43], "O82": [1.16, 2.73, -0.46], "O83": [10.95, 5.01, 1.82], "O84": [4.59, 2.29, 1.76], "O85": [6.26, 1.41, 3.76], "O86": [10.7, 2.56, 2.94], "O87": [9.31, 8.52, 0.47], "O88": [3.93, 10.11, 2.73], "O89": [5.23, 6.51, 7.14], "O90": [6.66, 5.3, 5.25], "O91": [7.48, 5.35, 0.52], "O92": [7.72, 6.85, 8.64], "O93": [2.14, 1.5, 2.04], "O94": [9.98, 9.72, 2.68], "O95": [10.52, 3.32, 5.43], "O96": [9.37, 5.64, 4.89], "O97": [2.41, 4.09, 3.03], "O98": [6.35, 8.34, 5.93], "O99": [9.41, 3.28, 0.08], "O100": [9.66, 6.06, 9.97], "O101": [9.35, 4.68, 7.42], "O102": [9.41, 9.77, 7.85], "O103": [1.44, 9.54, 1.67], "O104": [2.12, 2.13, 5.17], "O105": [2.76, 6.8, 8.72], "O106": [6.78, 2.63, 0.64], "O107": [5.39, 10.5, 0.67], "O108": [8.13, 0.56, 1.3], "O109": [7.92, 2.83, 5.64], "O110": [3.71, 8.1, 0.36], "O111": [0.3, 1.59, 7.77], "O112": [1.25, 9.09, 8.89], "Cu113": [0.26, 7.36, 5.16]}}, "gap_in_hse06_ev": 4.77, "gap_in_r2scan_ev": 3.84, "levels": [{"charges": "+3/+2", "above_valence_edge_in_hse06_ev": 0.18, "below_conduction_edge_in_hse06_ev": 4.58, "above_valence_edge_in_r2scan_ev": -0.13}, {"charges": "+2/+1", "above_valence_edge_in_hse06_ev": 1.43, "below_conduction_edge_in_hse06_ev": 3.34, "above_valence_edge_in_r2scan_ev": 0.77}, {"charges": "+1/0", "above_valence_edge_in_hse06_ev": 4.14, "below_conduction_edge_in_hse06_ev": 0.63, "above_valence_edge_in_r2scan_ev": 3.29}, {"charges": "0/−1", "above_valence_edge_in_hse06_ev": 2.9, "below_conduction_edge_in_hse06_ev": 1.87, "above_valence_edge_in_r2scan_ev": 2.17}, {"charges": "+1/−1", "above_valence_edge_in_hse06_ev": 3.52, "below_conduction_edge_in_hse06_ev": 1.25, "above_valence_edge_in_r2scan_ev": 2.73}], "vertical_levels": [{"from_charge": "+3", "to_charge": "+2", "above_valence_edge_in_hse06_ev": 1.32, "below_conduction_edge_in_hse06_ev": 3.44}, {"from_charge": "+2", "to_charge": "+3", "above_valence_edge_in_hse06_ev": -1.23, "below_conduction_edge_in_hse06_ev": 5.99, "notes_on_hse06": ["Here it lies within the valence band."]}, {"from_charge": "+2", "to_charge": "+1", "above_valence_edge_in_hse06_ev": 2.67, "below_conduction_edge_in_hse06_ev": 2.09}, {"from_charge": "+1", "to_charge": "+2", "above_valence_edge_in_hse06_ev": 0.09, "below_conduction_edge_in_hse06_ev": 4.68}, {"from_charge": "0", "to_charge": "+1", "above_valence_edge_in_hse06_ev": 1.48, "below_conduction_edge_in_hse06_ev": 3.29}, {"from_charge": "0", "to_charge": "−1", "above_valence_edge_in_hse06_ev": 4.39, "below_conduction_edge_in_hse06_ev": 0.38}, {"from_charge": "−1", "to_charge": "0", "above_valence_edge_in_hse06_ev": 1.62, "below_conduction_edge_in_hse06_ev": 3.14}], "u_by_charge_in_hse06_ev": {"+2": 1.24, "+1": 2.71, "0": -1.24}, "states_in_hse06": [{"charge": "+3", "unpaired_electrons": 2, "carriers": "on or beside the defect", "lowest_of_the_charges_tried_at_fermi_levels": "below 0.18 eV", "formation_energy_in_r2scan_ev": 0.06, "correction_included_in_hse06_ev": 2.36, "bonds_of_the_added_Cu": "N at 1.78, N at 1.99, N at 2.06, O at 2.06 Å", "atoms_with_most_spin": [{"atom": "Cu113", "spin": 0.76}, {"atom": "N56", "spin": 0.49, "from_the_added_atom_angstrom": 2.1, "bonds": "Al at 1.83, Al at 1.89, Al at 1.95, Cu at 2.06 Å"}, {"atom": "N55", "spin": 0.36, "from_the_added_atom_angstrom": 1.8, "bonds": "Cu at 1.78, Al at 1.86, Al at 1.97, Al at 2.02 Å"}, {"atom": "N50", "spin": 0.16, "from_the_added_atom_angstrom": 2.0, "bonds": "Al at 1.84, Al at 1.86, Al at 1.95, Cu at 1.99, Al at 2.36 Å"}], "other_minima": [{"uncorrected_energy_over_this_in_hse06_ev": 0.04, "unpaired_electrons": 0}], "unpaired_electrons_tried_in_either_method": [0, 2], "starts": {"HSE06": 2, "r²SCAN": 22}, "largest_force_ev_per_angstrom": 0.043, "relaxed_positions_of_atoms_that_moved_over_0.15_angstrom": {"Al9": [2.44, 4.27, 4.86], "Al10": [0.23, -0.23, 8.47], "Al11": [0.42, 5.52, 0.51], "Al12": [1.42, 1.24, 0.27], "Al16": [10.44, 10.04, 4.22], "Al18": [5.3, 4.22, 5.04], "Al21": [5.76, 6.17, 0.65], "Al22": [2.07, 3.91, 8.89], "Al29": [2.94, 6.45, 0.23], "Al31": [4.14, 7.45, 8.11], "Al32": [8.32, 0.03, 2.87], "Al37": [2.41, 9.27, 3.14], "Al38": [1.54, 2.33, 3.2], "Al40": [2.32, 9.22, 0.12], "Al43": [1.03, 6.23, 3.02], "N50": [3.89, 5.41, 4.84], "N55": [2.92, 8.09, 6.63], "N56": [2.51, 7.42, 3.49], "O65": [1.39, 4.11, 7.19], "O66": [0.83, 9.51, 6.91], "O67": [10.6, 7.41, 2.97], "O70": [5.12, 6.46, 9.44], "O72": [1.34, 6.88, 1.21], "O73": [1.44, 10.07, 4.47], "O77": [5.4, 7.33, 3.71], "O79": [1.75, 5.02, 10.19], "O80": [1.15, 5.47, 4.81], "O82": [1.14, 2.72, -0.7], "O83": [10.87, 4.88, 1.96], "O86": [10.65, 2.39, 2.92], "O93": [2.11, 1.42, 1.89], "O94": [9.89, 9.83, 2.55], "O97": [2.52, 3.81, 3.11], "O101": [9.47, 4.6, 7.48], "O103": [1.43, 9.37, 1.66], "O104": [2.22, 2.39, 5.18], "O105": [2.66, 6.86, 8.89], "O111": [0.23, 1.41, 7.69], "O112": [1.06, 8.92, 9.25], "Cu113": [2.6, 6.79, 5.45]}}, {"charge": "+2", "unpaired_electrons": 1, "carriers": "on or beside the defect", "lowest_of_the_charges_tried_at_fermi_levels": "above 0.18 eV and below 1.43 eV", "formation_energy_in_r2scan_ev": -0.07, "correction_included_in_hse06_ev": 1.25, "bonds_of_the_added_Cu": "N at 1.82, N at 1.97, N at 1.98 Å", "atoms_with_most_spin": [{"atom": "Cu113", "spin": 0.6}, {"atom": "N56", "spin": 0.2, "from_the_added_atom_angstrom": 2.0, "bonds": "Al at 1.82, Al at 1.90, Al at 1.90, Cu at 1.97 Å"}], "unpaired_electrons_tried_in_either_method": [1], "starts": {"HSE06": 2, "r²SCAN": 20}, "largest_force_ev_per_angstrom": 0.014, "relaxed_positions_of_atoms_that_moved_over_0.15_angstrom": {"Al8": [6.65, 2.66, 2.44], "Al9": [2.55, 4.32, 4.86], "Al18": [5.37, 4.21, 5.01], "Al38": [1.62, 2.33, 3.23], "Al43": [1.0, 6.18, 3.26], "Al48": [4.17, 3.76, 2.18], "N50": [4.0, 5.44, 4.8], "N55": [2.74, 8.23, 6.6], "O67": [10.64, 7.41, 3.0], "O69": [5.62, 3.89, 3.28], "O73": [1.55, 10.1, 4.37], "O80": [1.14, 5.35, 4.88], "O93": [2.19, 1.42, 1.93], "O97": [2.65, 3.76, 3.15], "O104": [2.23, 2.47, 5.27], "Cu113": [2.88, 7.0, 5.26]}}, {"charge": "+1", "unpaired_electrons": 0, "carriers": "on or beside the defect", "lowest_of_the_charges_tried_at_fermi_levels": "above 1.43 eV and below 3.52 eV", "formation_energy_in_r2scan_ev": 0.69, "correction_included_in_hse06_ev": 0.39, "bonds_of_the_added_Cu": "N at 1.81, N at 1.90 Å", "other_minima": [{"uncorrected_energy_over_this_in_hse06_ev": 0.34, "unpaired_electrons": 0}], "unpaired_electrons_tried_in_either_method": [0, 2], "starts": {"HSE06": 2, "r²SCAN": 18}, "largest_force_ev_per_angstrom": 0.019, "relaxed_positions_of_atoms_that_moved_over_0.15_angstrom": {"Al8": [6.69, 2.64, 2.44], "Al9": [2.59, 4.41, 4.89], "Al18": [5.4, 4.19, 5.01], "Al38": [1.65, 2.34, 3.27], "Al43": [0.98, 6.18, 3.26], "Al48": [4.2, 3.76, 2.21], "N50": [4.06, 5.43, 4.82], "N55": [2.8, 8.28, 6.67], "N56": [2.45, 7.31, 3.17], "O67": [10.6, 7.39, 2.97], "O69": [5.67, 3.87, 3.28], "O73": [1.55, 10.2, 4.33], "O80": [1.12, 5.35, 4.87], "O84": [4.69, 2.16, 1.75], "O97": [2.68, 3.76, 3.19], "O104": [2.25, 2.5, 5.3], "Cu113": [2.65, 7.49, 5.04]}}, {"charge": "0", "unpaired_electrons": 1, "carriers": "on or beside the defect", "formation_energy_in_r2scan_ev": 3.98, "bonds_of_the_added_Cu": "N at 1.92, O at 2.00, O at 2.08, Al at 2.33, Al at 2.37 Å", "atoms_with_most_spin": [{"atom": "Cu113", "spin": 0.3}, {"atom": "Al43", "spin": 0.21, "from_the_added_atom_angstrom": 2.4, "bonds": "O at 1.75, O at 1.79, O at 1.81, Cu at 2.37 Å"}], "unpaired_electrons_tried_in_either_method": [1], "starts": {"HSE06": 1, "r²SCAN": 21}, "largest_force_ev_per_angstrom": 0.023, "relaxed_positions_of_atoms_that_moved_over_0.15_angstrom": {"Al3": [3.92, 0.83, 1.26], "Al5": [10.21, 8.55, 6.54], "Al11": [0.42, 5.71, 0.66], "Al13": [2.58, 9.28, 5.63], "Al20": [9.69, 3.4, 1.86], "Al21": [5.77, 6.18, 0.67], "Al29": [2.98, 6.43, 0.27], "Al30": [3.97, 6.63, 3.15], "Al31": [4.13, 7.39, 8.08], "Al37": [2.35, 9.75, 2.99], "Al38": [1.57, 1.98, 3.48], "Al40": [2.27, 9.13, 0.04], "Al43": [1.24, 4.93, 3.4], "Al46": [10.66, 8.59, 1.56], "N55": [2.82, 7.81, 6.71], "N56": [2.63, 8.2, 4.03], "O66": [0.76, 9.56, 6.05], "O67": [10.58, 7.3, 2.72], "O70": [5.16, 6.5, 9.46], "O71": [3.04, 1.04, 7.53], "O72": [1.28, 7.28, 0.69], "O73": [1.3, 10.77, 3.97], "O76": [3.73, 3.74, 8.81], "O79": [1.72, 5.01, 10.44], "O80": [1.14, 5.57, 5.06], "O83": [10.81, 4.78, 1.96], "O88": [3.97, 10.36, 2.7], "O93": [2.18, 1.43, 1.9], "O97": [2.41, 3.66, 3.11], "O102": [9.55, 9.79, 7.65], "O105": [2.7, 6.74, 8.96], "Cu113": [1.73, 7.14, 2.71]}}, {"charge": "−1", "unpaired_electrons": 0, "carriers": "on or beside the defect", "lowest_of_the_charges_tried_at_fermi_levels": "above 3.52 eV", "formation_energy_in_r2scan_ev": 6.15, "correction_included_in_hse06_ev": -0.07, "bonds_of_the_added_Cu": "N at 1.96, O at 2.11, Al at 2.29, Al at 2.30, O at 2.35, Al at 2.78 Å", "other_minima": [{"uncorrected_energy_over_this_in_hse06_ev": 0.13, "unpaired_electrons": 0}], "unpaired_electrons_tried_in_either_method": [0], "starts": {"HSE06": 2, "r²SCAN": 17}, "largest_force_ev_per_angstrom": 0.027, "relaxed_positions_of_atoms_that_moved_over_0.15_angstrom": {"Al5": [10.21, 8.56, 6.6], "Al11": [0.41, 5.89, 0.83], "Al13": [2.54, 9.4, 5.83], "Al15": [6.4, 5.88, 8.29], "Al20": [9.69, 3.42, 1.86], "Al21": [5.81, 6.13, 0.63], "Al22": [2.01, 4.02, 9.11], "Al29": [2.95, 6.44, 0.34], "Al31": [4.15, 7.36, 8.09], "Al33": [1.55, 7.54, 8.04], "Al35": [9.5, 7.17, 3.94], "Al36": [9.48, 6.21, 8.37], "Al37": [2.25, 9.87, 3.12], "Al38": [1.52, 2.06, 3.49], "Al43": [1.33, 5.05, 3.35], "Al46": [10.7, 8.61, 1.52], "N55": [2.85, 7.83, 6.77], "N56": [2.18, 8.46, 4.26], "O66": [0.73, 9.76, 6.35], "O67": [10.58, 7.22, 2.57], "O70": [5.21, 6.5, 9.43], "O71": [2.98, 0.78, 7.48], "O72": [1.21, 7.48, 0.55], "O73": [1.21, 10.96, 4.07], "O74": [9.15, 0.75, 4.38], "O76": [3.67, 3.71, 8.81], "O79": [1.64, 5.08, 10.51], "O83": [10.81, 4.77, 2.01], "O86": [10.63, 2.42, 2.99], "O88": [3.92, 10.34, 2.76], "O89": [5.28, 6.38, 7.06], "O97": [2.4, 3.68, 3.1], "O100": [9.67, 6.11, 10.13], "O102": [9.52, 9.8, 7.69], "O104": [2.21, 2.26, 5.32], "O105": [2.73, 6.68, 8.99], "Cu113": [1.86, 7.21, 2.79]}}]}